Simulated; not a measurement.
{"material": "amorphous Si₆₄P₂₀B₉Al₇ oxide", "nominal_atomic_percent": {"Al": 2.32, "B": 2.98, "O": 66.89, "P": 6.62, "Si": 21.19}, "how_its_cells_were_made": "The learned potential PET-MAD-S 1.6 cooled 6 melts of about 100 atoms (starting temperature 4200 to 4500 K) at 120 K/ps, with its pressure corrected to DFT's, to 45% of their starting temperature, and then to 300 K in a few ps. VASP, in r²SCAN+rVV10 without spin, then relaxed each glass's atoms and volume at 0 K. Springs kept the hot anions from pairing. So fast a quench leaves more disorder than a real glass has, and the composition may really crystallise or unmix.", "cell": "Number 5 of 6. One cell's values scatter about the glass's.", "atoms_in_the_cell": {"Al": 3, "B": 3, "O": 66, "P": 6, "Si": 21}, "structure": {"method": "A learned potential's quench, last relaxed in r²SCAN+rVV10 by our DFT code.", "cubic_cell_side_angstrom": 11.354, "positions_angstrom": {"Al": [[3.55, 0.38, 1.89], [6.01, 7.98, 10.83], [0.17, 2.16, 8.96]], "B": [[6.68, 0.14, 6.82], [8.83, 10.4, 1.25], [6.34, 7.09, 5.82]], "O": [[6.75, 11.14, 8.14], [9.28, 1.78, 4.78], [3.99, 2.32, 7.06], [6.74, 5.96, 5.15], [1.05, 6.32, 8.02], [10.78, 0.81, 9.93], [10.34, 2.85, 7.91], [10.12, 7.61, 8.65], [6.32, 2.31, 10.4], [0.99, 3.53, 3.35], [4.68, 3.7, 0.6], [9.22, 7.21, 2.36], [3.2, 7.93, 2.76], [4.97, 7.47, 9.51], [0.43, 6.21, 2.67], [7.21, 1.77, 1.4], [7.8, 10.72, 2.09], [3.58, 6.66, 7.41], [5.95, 10.81, 5.91], [4.57, 9.05, 7.27], [2.66, 1.81, 2.49], [4.76, 8.45, 0.64], [7.26, 3.33, 5.04], [7.37, 1.27, 6.42], [1.69, 1.84, 8.25], [0.41, 8.57, 6.82], [2.66, 10.45, 2.54], [3.74, 0.48, 8.92], [2.17, 8.03, 0.25], [3.85, 2.98, 9.59], [6.14, 7.03, 7.17], [6.05, 8.26, 5.16], [9.12, 4.81, 6.82], [10.91, 4.2, 1.23], [0.85, 10.2, 11.32], [9.59, 6.82, 11.09], [9.15, 2.18, 11.17], [3.61, 6.06, 1.01], [4.82, 4.19, 5.35], [7.72, 0.18, 10.56], [3.05, 9.78, 10.07], [5.86, 4.74, 9.83], [7.1, 9.06, 9.9], [2.07, 3.86, 0.72], [9.06, 9.19, 0.76], [6.33, 4.46, 7.34], [3.38, 4.17, 2.87], [10.14, 5.07, 9.14], [2.47, 4.45, 6.68], [2.79, 2.68, 4.8], [3.38, 0.53, 0.1], [5.31, 10.75, 10.4], [9.81, 0.04, 0.92], [7.82, 6.24, 9.11], [7.17, 7.25, 0.58], [1.67, 6.68, 5.52], [10.0, 5.0, 3.66], [8.17, 3.66, 8.87], [5.23, 0.27, 2.24], [0.14, 1.81, 0.76], [3.89, 9.65, 4.74], [1.39, 9.04, 4.37], [6.95, 1.15, 3.96], [0.49, 3.4, 10.11], [10.6, 7.54, 4.67], [1.11, 8.52, 9.41]], "P": [[2.45, 3.02, 3.35], [9.49, 4.1, 8.05], [7.85, 1.87, 5.02], [3.85, 11.1, 10.26], [10.32, 1.13, 11.34], [1.67, 9.18, 10.7]], "Si": [[5.16, 3.43, 10.44], [7.57, 1.67, 11.2], [7.04, 4.86, 8.73], [6.79, 10.57, 9.64], [5.1, 9.44, 5.77], [0.3, 7.75, 8.22], [6.38, 4.5, 5.74], [3.24, 1.98, 8.46], [0.68, 7.97, 5.32], [6.77, 0.59, 2.44], [4.81, 7.58, 7.95], [11.29, 4.64, 2.73], [8.69, 7.59, 0.87], [3.44, 4.51, 1.24], [0.59, 3.37, 0.3], [2.21, 6.03, 6.91], [3.5, 7.67, 1.2], [9.38, 6.47, 9.53], [10.31, 6.62, 3.38], [3.57, 3.47, 6.02], [2.8, 9.28, 3.59]]}}, "density": {"method": "The volume that VASP's r²SCAN+rVV10 gave after the learned potential's quench.", "known_error": "It was 4% from the measured density (root mean square) in 45 oxide glasses and dense films.", "g_per_cm3": 2.21}, "thermal_conductivity": {"method": "Calculated by the harmonic theory of Allen and Feldman, in r²SCAN+rVV10 without spin, by our plane-wave PAW DFT code. That relaxed the cell's atoms again at its volume, to 0.003 eV/Å, and found its force constants by perturbation theory, at 500 eV and Γ. They were interpolated to 4×4×4 wavevectors, with the long-ranged forces of the Born charges. A mode's diffusivity sums its couplings to the others by the heat flux, and we gave that sum's delta function a Gaussian's standard deviation of 1.6 meV, which is four spacings of the lower half of the modes. The modes have Bose–Einstein statistics, and the structure is frozen at every temperature. Anharmonicity, the long free paths of sound waves, any electrons' heat and a film's interfaces are left out.", "known_error": "It usually reads low, and it failed its check on films. For about 55 bulk oxide glasses at room temperature, it gave a median 0.8 of the measured value, and 0.65 to 1.1 for eight in ten. About a quarter of those were measured as diffusivities, which we multiplied by our own heat capacities. For 19 oxide and nitride films the median was 0.8 too, but that range was 0.5 to 1.6, and it predicted the changes between one laboratory's films no better than assuming none. In–Zn and In–Ga–Zn oxides read 0.45 to 0.75, and no oxide of Hf or Zr could be checked. Other temperatures are nearly unchecked, and the cold values can be much lower still, as Si₃N₄'s was at 100 K.", "at_300_k_w_per_m_k": 0.762, "along_x_y_and_z_at_300_k_w_per_m_k": [0.717, 0.721, 0.849], "by_temperature_w_per_m_k": {"100 K": 0.386, "150 K": 0.53, "200 K": 0.631, "250 K": 0.705, "300 K": 0.762, "400 K": 0.841, "500 K": 0.892, "600 K": 0.927}}, "dielectric_response": {"method": "Perturbation theory in r²SCAN+rVV10 by our DFT code, on a shifted 2×2×2 mesh, with the ions' part from the harmonic modes at Γ. One soft mode can dominate that part in a cell.", "known_error": "These weren't themselves checked against measurements. In 356 oxide cells both constants were a median 2% above those of a method in VASP, whose static constant erred by about 25% against measured oxides. That one was 1.6 to 1.8 times too high for five of nine films with much La or Zr, and only 0.4 to 0.6 of the four highest measured constants, those of Nb₂O₅, SrTa₂O₆, LaLuO₃ and a bismuth borate.", "electronic_dielectric_constant": 2.15, "static_dielectric_constant": 3.86, "mean_born_charges_e": {"Al": 2.73, "B": 2.3, "O": -1.55, "P": 3.45, "Si": 3.18}}, "run_times": ["r²SCAN+rVV10 relaxation, perturbation theory with a field and Allen–Feldman sums in our DFT code (99 atoms): 385 s on 16 vCPUs (AMD EPYC)."]}